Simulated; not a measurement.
{"formula": "Ca2Nb2O7", "space_group": "P-1", "property": "electronic permittivity and Born charges", "method": {"name": "HSE06 perturbation theory, with the ions held, on the structure from r²SCAN", "program": "dft", "known_error": "In our tests of HSE06 on 19 crystals without moments, the electronic permittivity was typically 2% from the measured one, and at worst 35% too low."}, "notes": ["The indices and the reflectance, at normal incidence, hold well below the gap and above the vibrations, and the polarisability is by Clausius and Mossotti's relation. A single permittivity is a mean over directions, and the single index and the reflectance follow from the mean electronic permittivity. The principal indices are listed lowest first, and the birefringence is their spread.", "Tensors have x along a and y in the plane of a and b, and a Born tensor is that of the atom at its site's listed position, with a row for each direction of the field. An element's sites are numbered in the structure's order.", "The structure's stability wasn't tested in HSE06.", "The remaining notes are on the crystal's structure and ground state.", "In a wide-gap oxide of Ti, V, Nb, Ta, Mo or W, the gap in r²SCAN is typically 0 to 15% below the measured edge of absorption, by our tests."], "structure": {"cell": {"a": 6.922, "b": 7.282, "c": 7.302, "alpha": 82.17, "beta": 80, "gamma": 64.12}, "sites": [["Ca", "2i", 0.2417, 0.3467, 0.3411], ["Ca", "2i", 0.252, 0.743, 0.9678], ["Nb", "2i", 0.2342, 0.8429, 0.453], ["Nb", "2i", 0.2898, 0.2426, 0.839], ["O", "2i", 0.0494, 0.14, 0.4248], ["O", "2i", 0.1325, 0.1065, 0.9638], ["O", "2i", 0.1338, 0.4245, 0.6647], ["O", "2i", 0.2769, 0.6627, 0.2838], ["O", "2i", 0.3421, 0.3789, 0.0114], ["O", "2i", 0.3853, 0.7445, 0.6529], ["O", "2i", 0.4521, 0.9438, 0.2898]], "relaxed_in": "r²SCAN", "starting_structure": "a guess, made by putting other elements into another crystal's structure, and relaxing or resizing it with learned potentials"}, "values": {"electronic_permittivity": 3.31, "refractive_index": 1.82, "principal_refractive_indices": [1.765, 1.82, 1.874], "birefringence": 0.108, "reflectance_below_the_gap": 0.085, "electronic_polarisability_Å3_per_formula_unit": 16.9, "electronic_permittivity_tensor": [[3.4, -0.11, -0.06], [-0.11, 3.18, 0.09], [-0.06, 0.09, 3.36]], "born_charges_e": [{"site": "Ca1", "mean": 2.73, "tensor": [[2.79, 0.04, 0.06], [0, 2.79, -0.08], [0.25, 0.03, 2.61]]}, {"site": "Ca2", "mean": 2.66, "tensor": [[2.51, 0.12, 0.11], [0.16, 2.52, 0.04], [-0.1, -0.03, 2.96]]}, {"site": "Nb1", "mean": 4.73, "tensor": [[5.49, -0.54, -0.64], [-1.02, 4.11, 0.77], [-0.72, 0.38, 4.6]]}, {"site": "Nb2", "mean": 4.14, "tensor": [[4.33, -0.22, -0.25], [0.13, 3.73, -0.1], [-0.16, 0.19, 4.35]]}, {"site": "O1", "mean": -2.15, "tensor": [[-2.8, 0.72, 0.86], [0.78, -2.49, -0.07], [0.92, -0.13, -1.15]]}, {"site": "O2", "mean": -1.97, "tensor": [[-2.56, -0.76, 0.85], [-0.77, -1.77, 0.5], [0.95, 0.54, -1.58]]}, {"site": "O3", "mean": -1.88, "tensor": [[-1.56, 0.7, -0.65], [0.64, -1.88, 0.85], [-0.61, 0.8, -2.19]]}, {"site": "O4", "mean": -2.02, "tensor": [[-1.46, -0.5, -0.19], [-0.59, -2.17, -1.01], [-0.36, -0.88, -2.44]]}, {"site": "O5", "mean": -2.08, "tensor": [[-1.82, -0.5, -0.69], [-0.48, -1.95, -0.72], [-0.79, -0.82, -2.46]]}, {"site": "O6", "mean": -2.01, "tensor": [[-2.14, 0.36, -0.97], [0.42, -1.16, 0.44], [-0.72, 0.46, -2.72]]}, {"site": "O7", "mean": -2.17, "tensor": [[-2.79, 0.57, 1.51], [0.73, -1.72, -0.62], [1.34, -0.54, -1.99]]}]}, "measured": ["Measured on Ca2Nb2O7 (P21): refractive index 1.97 (single crystal, least principal value).", "Measured on Ca2Nb2O7 (phase not stated): refractive index 2.16 (single crystal, middle principal value)."], "ground_state": {"method": "r²SCAN", "program": "dft", "energy_above_hull_meV_per_atom": 62, "magnetic_order": "none"}, "notes_on_the_results": {"notes": ["The remaining notes are on the crystal's structure and ground state.", "The crystal lies 62 meV per atom above another structure of this formula, in space group Pna2_1."]}, "run_times": {"this_property": ["HSE06 single point (22 atoms, 8 k-points): 15 s on 16 vCPUs (Intel Xeon).", "HSE06 DFPT permittivity and Born charges with their ground state (22 atoms, 8 k-points, further k-points of its own for the field's response): 4.4 min on 16 vCPUs (Intel Xeon).", "Together these used 75 vCPU-minutes."]}}